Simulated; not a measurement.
{"formula": "Mn2TiSe3", "space_group": "Pm", "property": "orbital make-up of the electronic states", "method": {"name": "r²SCAN+rVV10, with Löwdin's projections of the states", "program": "our DFT code", "known_error": "In our tests on 61 crystals, our DFT code and VASP agreed within 0.05 eV on a centre and 1 point on a share nine times in ten, but another choice of orbitals often changes a share by 10 to 60% of itself, and typically moves a centre by 0.1 eV, or by 0.3 for an early metal's d and 0.7 for a metal's p."}, "notes": ["Our DFT code projects the states on free atoms' orbitals, made orthogonal by Löwdin's method, and our own script averages over energy, so counts and shares are approximate.", "A shell's centre is the mean energy of the middle 80% of its filled states, over all its element's atoms, and its marks are the means around their 10% and 90% points. Its count includes its share of the bonds, so a formally empty shell has one too.", "Energies are from the Fermi level, and states are counted down to −12 eV, or −17 for Ti 3d and Se 4p. A shell may have gaps between its marks, so its centre is a mean and needn't be a level. Weight in a distant band can pull a mark far out, and the centre too.", "Densities of states are of both spins, and are converged to about 5%, except beside narrow peaks and in dips. Those at the Fermi level are averaged over about 0.1 eV, so beside a steep edge they take in its tail.", "The rest of the states lies in shells that aren't named, such as most elements' outer s, or in no orbital, as between the atoms. Most metals' empty p shells aren't projected on, so their neighbours' counts and shares take in part of that weight.", "These states are calculated without spin–orbit coupling, which would split Se 4p.", "The remaining notes are on the crystal's structure and ground state.", "Without a U, r²SCAN+rVV10 can turn an insulating sulfide or selenide with moments into a metal, as r²SCAN did GaV₄S₈ in our tests, though most such metals had no gap in HSE06 either.", "r²SCAN+rVV10 can give a metal moments that are too large, or that the real one lacks, and can choose the wrong order.", "r²SCAN's large moments on Mn made several metals' volumes over 5% too large in our tests."], "caution": "The crystal's structure or ground state is in some doubt; see the notes after the results.", "values": {"filled_shells": {"Mn 3d": {"electrons_per_atom": 5.5, "centre_eV": -3.34, "lower_mark_eV": -4.9, "upper_mark_eV": -1.4}, "Ti 3d": {"electrons_per_atom": 2.9, "centre_eV": -2.34, "lower_mark_eV": -6.4, "upper_mark_eV": -0.2}, "Se 4p": {"electrons_per_atom": 4.8, "centre_eV": -3.96, "lower_mark_eV": -5.9, "upper_mark_eV": -1.7}}, "states_at_the_fermi_level_per_eV_per_atom": 0.34, "mean_states_per_eV_per_atom_in_ranges_from_the_fermi_level": {"−1.5 to 0 eV": 0.44, "−0.3 to 0 eV": 0.34, "0 to 0.3 eV": 0.34, "0 to 1.5 eV": 0.55}, "shares_at_the_fermi_level_percent": {"Ti 3d": 57, "Mn 3d": 23, "Se 4p": 15, "the rest": 5}, "states_at_the_fermi_level_per_eV_per_atom_of_its_element": {"Mn 3d": 0.23, "Ti 3d": 1.14, "Se 4p": 0.1}}, "structure": {"cell": {"a": 6.855, "b": 3.703, "c": 9.629, "beta": 84.94}, "sites": [["Mn", "1a", 0, 0, 0], ["Mn", "1a", 0.3955, 0, 0.3792], ["Mn", "1b", 0.2217, 0.5, 0.8152], ["Mn", "1b", 0.8168, 0.5, 0.4263], ["Ti", "1a", 0.9466, 0, 0.6951], ["Ti", "1b", 0.2607, 0.5, 0.1143], ["Se", "1a", 0.0503, 0, 0.2546], ["Se", "1a", 0.3878, 0, 0.9377], ["Se", "1a", 0.6398, 0, 0.5754], ["Se", "1b", 0.5728, 0.5, 0.2367], ["Se", "1b", 0.8345, 0.5, 0.875], ["Se", "1b", 1.1621, 0.5, 0.5623]], "relaxed_in": "r²SCAN+rVV10", "starting_structure": "a calculated one from the Alexandria database"}, "ground_state": {"method": "r²SCAN+rVV10", "program": "our DFT code", "energy_above_hull_meV_per_atom": 154, "magnetic_order": "antiferromagnetic"}, "notes_on_the_results": {"notes": ["Within 1.5 eV of the Fermi level the density of states, per eV and atom and averaged over about 0.1 eV, is highest (1.47) at the upper end of that range. Within 1.5 eV of the Fermi level it is lowest (0.21) at +0.35 eV.", "The remaining notes are on the crystal's structure and ground state.", "The crystal's relaxation moved far from the starting structure.", "The crystal's strongest bonds, judged by their lengths, formed layers before its relaxation, and now form a three-dimensional network."]}, "run_times": {"this_property": ["Our DFT code, r²SCAN+rVV10 single point with density of states (24 atoms, 150 k-points, 720-point k-mesh for the density of states, spin-polarised): 9.5 min on 16 vCPUs (AMD EPYC)."]}}